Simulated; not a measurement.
{"formula": "Cs3BiCl6", "space_group": "C2/c", "property": "spin–orbit splittings at the band edges", "method": {"name": "r²SCAN with spin–orbit coupling", "program": "dft", "known_error": "In our tests on 11 semiconductors with no atom heavier than tellurium, r²SCAN's split-off energies were typically 5% under the measured ones (in Carrier and Wei, arXiv:cond-mat/0403409), while its gaps are usually too narrow, and its spin splittings have had only one test against measurement (Sakano et al., arXiv:1205.3005)."}, "notes": ["The bands, and so the gap, were made self-consistent with spin–orbit coupling, with no atom moved.", "The crystal has an inversion, which with time reversal keeps every level twofold, so no band's spins are split.", "Coordinates of k are in the reciprocal axes of the conventional cell.", "The remaining notes are on the crystal's structure and ground state.", "Without spin–orbit coupling, the gap in r²SCAN+rVV10 of a compound of Pb, Bi or Po can be far wider than the real one, as it is in PbTe and Bi₂Te₃.", "With spin–orbit coupling a gap in r²SCAN+rVV10 is usually too narrow, so it needn't be nearer the real one than the gap without."], "caution": "The crystal's structure or ground state is in some doubt; see the notes after the results.", "values": {"r²SCAN_gap_without_the_coupling_eV": 4.15, "r²SCAN_gap_with_the_coupling_eV": 3.19, "valence_top_at": "near k = (0.92, 0.25, 0)", "conduction_bottom_at": "Γ", "valence_spin_splitting_meV": 0, "valence_spin_splitting_coefficient_α_eV_Å": 0, "conduction_spin_splitting_meV": 0, "conduction_spin_splitting_coefficient_α_eV_Å": 0}, "structure": {"cell": {"a": 27.049, "b": 8.132, "c": 12.932, "beta": 99.4}, "sites": [["Cs", "8f", 0.0504, 0.2429, 0.9309], ["Cs", "8f", 0.1551, 0.1837, 0.6456], ["Cs", "8f", 0.1596, 0.3175, 0.2966], ["Bi", "4c", 0.25, 0.25, 0], ["Bi", "4e", 0, 0.2836, 0.25], ["Cl", "8f", 0.0567, 0.0459, 0.1804], ["Cl", "8f", 0.0587, 0.2734, 0.4393], ["Cl", "8f", 0.0572, 0.4683, 0.6891], ["Cl", "8f", 0.1728, 0.0488, 0.9186], ["Cl", "8f", 0.1746, 0.4539, 0.033], ["Cl", "8f", 0.2498, 0.11, 0.1913]], "relaxed_in": "r²SCAN+rVV10", "starting_structure": "a measured one from the Crystallography Open Database"}, "ground_state": {"method": "r²SCAN+rVV10", "program": "dft", "energy_above_hull_meV_per_atom": 0, "magnetic_order": "none"}, "notes_on_the_results": {"notes": ["Without the coupling, neither edge is a threefold level that lies clear of the other bands, so no split-off energy is given.", "The remaining notes are on the crystal's structure and ground state.", "The ground state's band edges weren't searched for again with spin–orbit coupling, so its gap with that may be too wide."]}, "run_times": {"this_property": ["r²SCAN single point, 2 runs (40 atoms): 11 s (9 k-points) and 19 s (36 k-points) on 16 vCPUs (AMD EPYC).", "r²SCAN single point with band energies, 2 runs (40 atoms, 9 k-points): 19 s (bands at 14 k-points) and 39 s (bands at 31 k-points) on 16 vCPUs (AMD EPYC).", "r²SCAN+SOC single point with band energies (40 atoms, 9 k-points, with a search for the band edges over many further k-points): 42 s on 16 vCPUs (AMD EPYC).", "Together these used 35 vCPU-minutes."]}}